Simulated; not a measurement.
{"film": "amorphous In–Ga–Zn oxide (In:Ga:Zn = 3:2:1)", "defect": "an oxygen vacancy", "method": "Plane-wave PAW DFT in VASP 6.6.1, with the potentials In_d, Ga_d_GW, Zn, O and H, at 450 eV, in a periodic amorphous cell of about 72 metal atoms, made self-consistent at the one k-point (¼, ¼, ¼). Each run begins with a rough one in PBEsol, which in a charged cell gives a BRMIX warning, as it starts from neutral atoms. Every run is a single point at a structure that r²SCAN relaxed in our DFT code, in a cell that a learned potential had quenched. A defect's structure is a minimum from a search about one site. It needn't be the lowest there, nor its charge the stable one. The cell has one defect for about 100 O, and a uniform background cancels any charge. Its O are matched to the perfect film's by the least movement, which also names any vacant site, and a distance from the defect is from the nearest of that site and its H. r²SCAN and LAK are meta-GGAs, and HSE06 is a screened hybrid. A quadrupole coupling, as NMR sees it, is C_Q = eQV_zz/h, where V_zz is the largest principal value in size of the electric field gradient at the nucleus, with the atoms at rest and no spin. η is that tensor's asymmetry, from 0 to 1, and near 1 the sign of C_Q means little. Q is 2.85783 for ²H, −25.58 for ¹⁷O, 772 for ¹¹⁵In, 107 for ⁷¹Ga and 122 for ⁶⁷Zn, in mb (Pyykkö, Mol. Phys. 116, 1328, 2018), the last good to 8%. The cores are frozen, so their polarisation is left out. The atoms described are any H, any hydroxyl's O, the nearest metal to any H on metal and, where electrons are trapped, the nearby metal or pair of metals whose spheres gain most s electrons in r²SCAN. Beside an H, those must also match the metals that hold the electrons in our DFT code. If that leaves no O or no metal, the most changed one is added, which is that within 4 Å whose 1s level the defect moves most, up or down. In, Ga and Zn count as bonded to O within 2.65, 2.35 and 2.5 Å, and to H within 2.45, 2.2 and 2.25, and H to O within 1.3.", "film's_making": "The film is modelled by 8 cubic, periodic and stoichiometric cells of 174 atoms, with no surface and no hydrogen of their own. A learned potential cooled each from a melt, at 10 K/ps from 1,900 to 700 K, at no pressure. r²SCAN relaxed the cells to zero pressure, though a cube keeps a shear stress of about 1 GPa, and aged them: it put a vacancy (neutral, and +2) or a proton at each O, or a hydride beside each metal atom, relaxed, undid that and relaxed again, and kept any form that was over 0.04 eV lower with no O–O or metal–metal bond. A wider search can still find lower ones. A sputtered or ALD film isn't made so, and its structure may differ.", "known_errors": "Against PySCF's r²SCAN with all electrons in 11 small molecules, the gradients at In, Ga and Zn were on average 10 to 12% too small with the usual potentials, and 2 to 4% with semicore ones, which free the next s and p shells. With either they were about 4% too small at O, and 3% too large at H. In four cells of amorphous InGaZnO₄, semicore potentials raised In's by 10%, Ga's by 9% and Zn's by 4%. No value here is corrected for that. In five defects' cells with the usual potentials, a cutoff of 600 eV or four k-points moved an element's in r²SCAN by under 1% on average. No larger cell was tried, and no second code has repeated a film.", "lab_check": "Against seven measured couplings of Zn, Ga and O in crystalline oxides and hydroxides, r²SCAN's median miss was 20%, which misses our bar of 15%, LAK's 20% and HSE06's 18%. r²SCAN's were 20 to 26% too small at three Ga, 43% at the one Zn, and up to 17% too large at three O. With semicore potentials, which we tried afterwards, its median miss was 18%. We found none at In or H, or in a film.", "series": "Quadrupole couplings: oxygen vacancies in amorphous In–Ga–Zn oxide (In:Ga:Zn = 3:2:1)", "cell": {"name": "cell 1, site 94", "atoms_with_no_defect": "In36 Ga24 Zn12 O102", "side_Å": 13.07, "film's_density_g/cm³": 6.15}, "charge": "+2", "metals_about_the_vacant_site_in_the_perfect_film": "In2Ga", "atoms_within_4_Å_of_the_defect_or_described_below,_by_their_numbers_in_this_cell,_xyz_in_Å": "the vacant site: 0.00 0.00 0.00; O 139: -1.05 0.37 -1.82; In 18: 1.86 1.17 -0.01; Ga 44: -1.30 1.79 -0.68; O 143: 0.25 2.56 -0.10; In 5: -0.62 -2.55 -0.06; O 84: -2.48 0.97 0.49; O 116: 0.71 -2.30 -1.54; O 121: 2.08 0.42 -1.98; O 90: 1.53 1.50 2.08; In 22: 0.57 -0.66 -2.86; O 149: 3.11 -0.55 0.37; O 87: -0.83 -0.73 3.01; O 108: -2.45 -2.00 -1.03; Ga 59: -2.74 -0.41 -1.91; In 23: -2.75 -0.17 2.36; O 95: -1.61 -2.83 1.61; O 140: 1.52 -3.17 0.98; Ga 53: 2.71 -1.85 1.62; Zn 71: 0.57 3.28 1.81; In 16: 0.80 0.03 3.88", "nuclei": [{"nucleus": "¹⁷O of atom 143", "is": "the most changed O within 4 Å", "neighbours_(and_how_many_O_each_metal_has)": "Ga at 1.83 Å (4 O), Zn at 2.06 Å (4 O), In at 2.14 Å (5 O), Zn at 2.16 Å (5 O)", "from_the_defect_Å": 2.58, "in_the_perfect_film": "Ga at 1.87 Å (5 O), Zn at 2.02 Å (4 O), Zn at 2.03 Å (5 O), In at 2.20 Å (6 O)", "moved_from_there_Å": 0.09, "in_the_perfect_film_in_r²SCAN": {"C_Q_MHz": -2.2, "η": 0.06}, "C_Q_MHz": {"r²SCAN": 2.58, "LAK": 2.46, "HSE06": 2.7}, "η": {"r²SCAN": 0.62, "LAK": 0.63, "HSE06": 0.61}}, {"nucleus": "¹¹⁵In of atom 18", "is": "the most changed metal within 4 Å", "neighbours": "O at 2.12, 2.12, 2.14, 2.14 and 2.16 Å; nearest metal Zn at 3.07 Å", "from_the_defect_Å": 2.2, "in_the_perfect_film": "O at 2.09, 2.17, 2.18, 2.20, 2.20 and 2.21 Å; nearest metal Ga at 2.99 Å", "moved_from_there_Å": 0.13, "in_the_perfect_film_in_r²SCAN": {"C_Q_MHz": -85, "η": 0.98}, "C_Q_MHz": {"r²SCAN": 261, "LAK": 256, "HSE06": 278}, "η": {"r²SCAN": 0.56, "LAK": 0.56, "HSE06": 0.57}}], "other_atoms_within_4_Å": {"columns": "the atom (and its neighbours), its distance from the defect in Å, C_Q in MHz in the perfect film in r²SCAN, the same here in r²SCAN, LAK and HSE06, and η here in r²SCAN", "rows": ["O 139 (InGa2, was In2Ga2) 2.13 2.48 4.83 4.49 5.06 0.39", "Ga 44 (4 O, was 5 O) 2.32 -11.6 -12.3 -12.2 -12.8 0.12", "In 5 (5 O) 2.62 -341 -510 -506 -545 0.52", "O 84 (InGa2) 2.70 5.15 5.54 5.31 5.69 0.57", "O 116 (In3) 2.86 3.47 5.30 4.86 5.62 0.07", "O 121 (In3) 2.91 3.94 4.50 4.19 4.72 0.14", "O 90 (In3Zn) 2.99 3.34 2.91 2.64 3.12 0.15", "In 22 (5 O) 2.99 202 192 190 201 0.85", "O 149 (In2Ga) 3.18 3.50 4.18 3.89 4.38 0.64", "O 87 (In3) 3.20 4.94 -4.84 -4.44 5.16 1.00", "O 108 (In2GaZn) 3.33 -1.46 1.95 1.81 2.11 0.64", "Ga 59 (4 O) 3.37 -14.9 16.0 16.1 16.4 0.53", "In 23 (5 O) 3.62 244 -272 -269 -288 0.81", "O 95 (In3, was In3Ga) 3.63 -2.95 4.47 4.14 4.68 0.94", "O 140 (In2Ga2) 3.64 3.62 3.03 2.89 3.12 0.89", "Ga 53 (4 O) 3.66 11.6 12.3 12.3 12.8 0.83", "Zn 71 (4 O) 3.79 17.6 21.1 21.5 21.4 0.34", "In 16 (5 O) 3.96 179 231 229 242 0.49"]}, "run_times": ["r²SCAN ground state, with core levels and field gradients, in VASP, 2 runs (173 to 174 atoms): 734 to 830 s each on 16 vCPUs (AMD EPYC).", "LAK ground state, with core levels and field gradients, in VASP (173 atoms): 846 s on 16 vCPUs (AMD EPYC).", "HSE06 ground state, with core levels and field gradients, in VASP (173 atoms): 3,327 s on 16 vCPUs (Intel Xeon)."]}